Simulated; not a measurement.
{"material": "AuZn with Ni on 5 of 10 Au sites and Sb on 5 of 10 Zn sites", "family": "alloyed compounds of solder joints and wire bonds", "design": {"compound": "AuZn", "pad_additive": "Ni", "pad_percent": 50, "solder_additive": "Sb", "solder_percent": 50}, "formula": "AuNiZnSb", "started_from": "a measured structure of the plain compound (Matsuo et al., Transactions of the Japan Institute of Metals, 1981; Crystallography Open Database 1510322)", "space_group_of_that_start": "Pm-3m", "method": "r²SCAN, at 0 K, with the cell and atoms relaxed and without spin–orbit coupling", "check_against_measurements": {"summary": "For plain compounds the change of volume passed its check against diffraction, where differences between two missed by 1.6 percentage points (root mean square, 106 crystals), or 2.1 for those of Fe and Co (19). So did an additive's effect on it in alloys without Fe or Co, missing by 0.8 in 10 series. The heat was compared with calorimetry on 52 crystals, and on 11 additions, whose effects it missed by 3.7 kJ for each mole of atoms, against a bar of 2.5, and the energy above rivals is unchecked.", "properties": {"change of volume": {"bar": "missed, with an error in an additive's effect of 1.01 percentage points in alloys with Fe or Co, the only ones that missed, against a bar of 1 and 1.7 for predicting no change", "least_change_taken_as_resolved": "2.2 percentage points"}, "heat of reaction": {"bar": "missed, with an error in a change of 11 kJ for each mole of atoms, against a bar of 8 and 27 for predicting no change", "least_change_taken_as_resolved": "11.1 kJ/mol of atoms"}}}, "warnings": "The compound is in the lowest of the ordered structures that were tried, which isn't always the one that is known, and it may form only when hot or under pressure. Most measured compounds of Cu, Ni, Fe and Co give out more heat than is calculated, so a positive heat needn't mean that one doesn't form. The rivals are the elements and a list of binary compounds, calculated in the same way, with no solid solutions or ternary compounds. Phonons aren't tested.", "volume_change_on_forming_from_the_solid_elements_percent": -4.56, "heat_of_formation_kJ_per_mole_of_atoms": -8.94, "energy_above_its_rivals_kJ_per_mole_of_atoms": 14.0, "rivals_lowest_mixture_by_shares_of_the_atoms": {"AuZn": 0.5, "NiSb": 0.5}, "largest_move_of_an_atom_on_relaxing_angstrom": 1.55, "largest_strain_of_the_cells_shape_percent": 17.9, "passes_the_test_of_stability": false, "test_of_stability": "On relaxing, no atom moves by over 0.6 Å and the cell's shape strains by at most 12%. The crystal also lies at most 5 kJ for each mole of atoms above its rivals, or, if the compound without additives already lies above its own rivals, at most 5 kJ more than that.", "volume_cubic_angstrom_per_atom": 17.676, "density_g_per_cm3": 10.399, "structure_before_relaxing": {"cell_angstrom": [[7.3123, 0.0, 0.0], [-2.9249, 6.7018, 0.0], [-1.4625, -0.6383, 7.1361]], "symbols": ["Au", "Sb", "Au", "Sb", "Ni", "Zn", "Au", "Sb", "Ni", "Zn", "Au", "Sb", "Ni", "Zn", "Au", "Zn", "Ni", "Zn", "Ni", "Sb"], "fractional_positions": [[0.0, 0.0, 0.0], [0.75, 0.2, 0.85], [0.0, 0.2, 0.6], [0.75, 0.4, 0.45], [0.5, 0.0, 0.5], [0.25, 0.2, 0.35], [-0.0, 0.4, 0.2], [0.75, 0.6, 0.05], [0.5, 0.2, 0.1], [0.25, 0.4, 0.95], [0.0, 0.6, 0.8], [0.75, 0.8, 0.65], [0.5, 0.4, 0.7], [0.25, 0.6, 0.55], [0.0, 0.8, 0.4], [0.75, 0.0, 0.25], [0.5, 0.6, 0.3], [0.25, 0.8, 0.15], [0.5, 0.8, 0.9], [0.25, 0.0, 0.75]]}, "structure_after_relaxing": {"cell_angstrom": [[7.4275, 0.2203, 1.1178], [-2.6559, 6.8667, -0.3262], [-0.2251, -0.4959, 6.8139]], "symbols": ["Au", "Sb", "Au", "Sb", "Ni", "Zn", "Au", "Sb", "Ni", "Zn", "Au", "Sb", "Ni", "Zn", "Au", "Zn", "Ni", "Zn", "Ni", "Sb"], "fractional_positions": [[-0.01972, -0.02016, 0.13925], [0.79407, 0.09553, 0.89182], [0.09449, 0.31575, 0.67825], [0.68653, 0.31407, 0.401], [0.44867, -0.01603, 0.45768], [0.26201, 0.18997, 0.34978], [0.07368, 0.41375, 0.27326], [0.67131, 0.48713, -0.05666], [0.51713, 0.14865, 0.09987], [0.30923, 0.52921, 0.97398], [0.05811, 0.67689, 0.86809], [0.67573, 0.78141, 0.51865], [0.47417, 0.45601, 0.64955], [0.27483, 0.64492, 0.53602], [0.05693, 0.85527, 0.50522], [0.58927, -0.16576, 0.15499], [0.4873, 0.50169, 0.2743], [0.25085, 0.82937, 0.17077], [0.46752, 0.84897, 0.81991], [0.3282, 0.11344, 0.7942]]}, "additives_sites": "One ordered arrangement, the lowest that the learned potential PET-MAD found on relaxing candidates. It also gave the starting volume.", "run_times": ["search of arrangements with the learned potential PET-MAD (20 atoms): 195 s on 16 vCPUs (AMD EPYC).", "r²SCAN relaxation of the cell, 2 runs (20 atoms): 2,524 to 5,002 s each on 16 vCPUs (Intel Xeon).", "r²SCAN bands in the DFT code (20 atoms): 265 s on 16 vCPUs (Intel Xeon)."]}